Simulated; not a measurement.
{"formula": "YVO4", "space_group": "I4_1/amd", "property": "point defect", "of": {"defect": "interstitial O"}, "method": {"name": "HSE06 supercell at one k-point, with the atoms relaxed from where r²SCAN left them after a search in PBEsol, and corrected for its size, with r²SCAN's changes of energy in a larger supercell of 96 atoms", "program": "VASP 6.6.1, with our DFT code for the band gap and the permittivities, and pydefect 0.10.1 for the correction", "known_error": "This sort of defect wasn't checked systematically, but donors' levels deeper than 0.1 eV were 0.3 eV from measured ones on average, and anion vacancies' 0.5 eV; those tests had no larger supercell and no relaxation in the hybrid."}, "notes": ["Charges from +2 to −2 were calculated, in a supercell of 48 atoms whose images lie 9.5 Å apart. There, at one mean-value k-point, away from Γ, VASP relaxed 24 defect structures with PBEsol, and then, with r²SCAN, the best at each charge that the defect held. A relaxation stops, often at its first step in the second functional, once it is predicted to gain under 4 meV more in the first or 8 meV in the second, and that gain is counted. One that runs out of steps may have up to 50 meV left. The size correction (after Kumagai and Oba) uses a static permittivity of 9.3 to 14.9 by axis.", "Each charge's spin was chosen at a k-point that splits degenerate levels, and in PBEsol unless another came close there, so a higher one may be the true one. Only its likeliest places were calculated, so a lower one may have been missed. Only the nearest neighbours are listed, so longer bonds may be left out.", "In such a compound of V, HSE06's gap may be too wide as well as too narrow, and the levels' depths err with it.", "The remaining notes are on the crystal's structure and ground state.", "In our tests on thirteen oxides of pentavalent V, the gap in r²SCAN was from 13% narrower than the measured one to 30% wider, and more often wider."], "caution": "The crystal's structure or ground state is in some doubt; see the notes after the results.", "structure": {"origin_choice": 2, "cell": {"a": 7.129, "c": 6.284}, "sites": [["Y", "4a", 0, 0.75, 0.125], ["V", "4b", 0, 0.25, 0.375], ["O", "16h", 0, 0.066, 0.2014]], "relaxed_in": "r²SCAN", "starting_structure": "a measured one from the Crystallography Open Database"}, "values": {"host_band_gap_eV": 4.57, "stable_charges": [2, 1, 0, -2], "transition_levels": [{"charges": "+2/+1", "above_valence_band_eV": 0.36, "below_conduction_band_eV": 4.21}, {"charges": "+1/0", "above_valence_band_eV": 1.08, "below_conduction_band_eV": 3.49}, {"charges": "0/-2", "above_valence_band_eV": 3.48, "below_conduction_band_eV": 1.09}]}, "ground_state": {"method": "r²SCAN", "program": "our DFT code", "energy_above_hull_meV_per_atom": 0, "magnetic_order": "none"}, "notes_on_the_results": {"notes": ["VASP then relaxed the perfect cell and six of the defect's structures in HSE06, on the same lattice. The perfect cell's atoms moved by up to 0.01 Å, which gained 0.09 eV, and the defect's structures were given the same moves beforehand. The valence-band top is the perfect cell's highest level, moved by r²SCAN's step from its k-point to the true top. The gap of 4.57 eV is HSE06's by our DFT code on r²SCAN's structure, plus the 0.08 eV by which relaxing widened it at the cell's k-point.", "With r²SCAN, VASP also relaxed the states that are stable or nearly so in a larger supercell, of 96 atoms whose images lie 11.9 Å apart, and corrected them likewise. That changed their energies by −0.10 eV at +2, −0.06 eV at +1, 0.00 eV at 0, −0.03 eV at −1 and +0.02 eV at −2. HSE06 wasn't run in that cell, and its energies at those charges are given the same changes.", "As the Fermi level rises through the gap, the defect's charge goes from +2 to +1, then 0, then −2. (+2/+1) lies 0.36 eV above the valence-band top and 4.21 eV below the conduction-band bottom. (+1/0) lies 1.08 eV above the valence-band top and 3.49 eV below the conduction-band bottom. (0/−2) lies 3.48 eV above the valence-band top and 1.09 eV below the conduction-band bottom. It takes more than one electron at once (negative U), and there the charge −1 lies 0.22 eV higher.", "Counting from the valence-band top, the study from r²SCAN's energies, in HSE06's gap of 4.49 eV on r²SCAN's structure, has (+2/+1) at 0.04 eV; (+1/0) at 1.07 eV; (0/−2) at 3.28 eV.", "At a charge of −2, it has 2 V at 1.91 to 2.06 Å, 1 Y at 2.31 Å and 2 O at 2.32 Å. At a charge of 0, it has 1 O at 1.47 Å. At a charge of +1, with one unpaired electron and 83% of the atoms' spin on two O, it has 1 O at 1.36 Å. At a charge of +2, it has 2 O at 1.44 Å.", "The defect's own relaxation in HSE06 gained 0.09 eV at +2, 0.05 eV at +1, 0.04 eV at 0, 0.11 eV at −1 and 0.02 eV at −2.", "The following capture's numbers are only for information, and aren't settled, since one of its two states isn't counted as stable. At a charge of −2 the defect can capture a hole from the valence-band top, which frees 3.26 eV. The atoms then move, by 3.4 amu^½ Å in mass-weighted distance, and give 1.52 eV to phonons, so the emission peaks at 1.74 eV. Of that relaxation, 0.26 eV is the correction for the cell's size, mostly for the ions' polarisation beyond it. The motion and its forces are only those within the cell. By the forces that set off that motion, the phonons' mean energy is 49 meV, and so the Huang–Rhys factor is 31. That makes the band 0.64 eV wide at half its height in the cold, and 0.75 eV at 300 K. The two states' parabolas cross 0.50 eV up, which is the classical barrier to capture without light. Any error in HSE06's gap passes into these energies. This capture is at the level (−1/−2), 3.26 eV above the valence-band top and 1.31 eV below the conduction-band bottom. That isn't among the levels above, since the state at a charge of −1 misses being stable by 0.22 eV where it comes nearest. In that state, with one unpaired electron and 90% of the atoms' spin on two O, it has 1 V at 1.83 Å, 1 O at 1.98 Å and 1 Y at 2.38 Å.", "The remaining notes are on the crystal's structure and ground state.", "Only estimates put some other structures of this formula higher, so one may still be lower. They rest on stored DFT results in our DFT code's r²SCAN and our DFT code's r²SCAN+rVV10, shifted by a fit to the scale of our DFT code's r²SCAN. Only the shift depends on structures that a learned potential relaxed."]}, "run_times": {"this_property": ["Our DFT code, r²SCAN single point (12 atoms, 4×4×4 k-mesh): 3 s on 4 vCPUs (Intel Xeon 6975P-C).", "Our DFT code, HSE06 single point with band energies (12 atoms, 32 k-points, bands at 1 k-point): 10 s on 16 vCPUs (AMD EPYC 9R45).", "Our DFT code, r²SCAN single point with band energies (12 atoms, 5×5×5 k-mesh, bands at 4 k-points): 7 s on 4 vCPUs (Intel Xeon 6975P-C).", "Our DFT code, r²SCAN DFPT Γ-point phonons, permittivity and Born charges with their ground state (12 atoms, 4×4×4 k-mesh, further k-points of its own for the field's response): 44 s on 4 vCPUs (Intel Xeon).", "pydefect, finite-size charge corrections, 42 runs: 2 to 4 s each on 4 vCPUs, summing to 1.7 min.", "Its runs, timed or not, include those on the perfect crystal, and the semilocal search for the defect's structures."]}}